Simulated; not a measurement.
{"formula": "RbRh4O8", "space_group": "C2/m", "property": "band gap", "method": {"name": "HSE06, without phonons or spin–orbit coupling", "program": "dft", "known_error": "In our one test on a magnet of a 4d or 5d metal HSE06's gap was about 2 eV wider than the measured one, and in 44 magnetic insulators of 3d metals it missed by 0.7 eV on average."}, "notes": ["Whether the gap is direct is judged in the zone of the magnetic cell, which is twice as large as the crystal's primitive cell and folds its bands.", "An atomic sphere holds only a third to three quarters of a 4d or 5d ion's spin.", "The remaining notes are on the crystal's structure and ground state.", "Without a U, r²SCAN can turn an insulating oxide or halide with moments into a metal.", "r²SCAN can give a metal moments that are too large, or that the real one lacks, and can choose the wrong order."], "caution": "Some of these results are doubtful; see the notes after them.", "structure": {"cell": {"a": 14.06, "b": 3.108, "c": 9.902, "beta": 133.97}, "sites": [["Rb", "2a", 0, 0, 0], ["Rh", "4i", 0.1476, 0, 0.4809], ["Rh", "4i", 0.3354, 0, 0.1843], ["O", "4i", 0.0445, 0, 0.7112], ["O", "4i", 0.2952, 0, 0.945], ["O", "4i", 0.345, 0, 0.6452], ["O", "4i", 0.3474, 0, 0.3914]], "relaxed_in": "r²SCAN", "starting_structure": "a guess, made by putting other elements into another crystal's structure, and relaxing or resizing it with learned potentials"}, "values": {"band_gap_eV": 0.13, "gap_type": "indirect, but nearly direct", "least_direct_gap_eV": 0.14, "sizes_of_the_largest_moments_within_atomic_spheres_μB": {"Rh": 0.36, "O": 0.3}}, "ground_state": {"method": "r²SCAN", "program": "dft", "energy_above_hull_meV_per_atom": 0, "band_gap_eV": 0.0, "magnetic_order": "antiferromagnetic", "kind_of_order_is_decided_in_this_method": false}, "notes_on_the_results": {"notes": ["HSE06 can hold up moments and open a false gap in a compound of a 4d or 5d metal that is really a metal, as many ruthenates and molybdates are.", "The remaining notes are on the crystal's structure and ground state.", "Learned potentials relaxed some other structures of this formula and put them higher, and DFT didn't calculate them, so one may still be lower.", "The magnetic order is undecided, since the lowest states are too close to rank with confidence.", "The ground state leaves out spin–orbit coupling, which is strong on Rh, and can change or remove the moments, and with them the order and any gap."]}, "run_times": {"this_property": ["HSE06 single point with band energies, 2 runs (26 atoms, 48 k-points, spin-polarised): 2.9 min (bands at 5 k-points) and 4.2 min (bands at 2 k-points) on 16 vCPUs (Intel Xeon).", "HSE06 single point with band energies (26 atoms, 48 k-points, bands at 2 k-points, spin-polarised): 74 s on 32 vCPUs (Intel Xeon).", "PBEsol+U single point, 6 runs (26 atoms, 10 k-points, spin-polarised): 11 to 20 s each on 4 vCPUs (Intel Xeon), summing to 98 s.", "PBEsol+U search for the lowest filling of the orbitals (26 atoms, 10 k-points, spin-polarised, light settings): 36 s on 4 vCPUs (Intel Xeon).", "Together these used 2.7 vCPU-hours."]}}